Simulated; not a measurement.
{"formula": "Ti2VGa2", "space_group": "P4/mbm", "property": "altermagnetism and spin splitting", "method": {"name": "r²SCAN", "program": "dft", "known_error": "Its classing of a given order agreed with a second analysis for all 137 antiferromagnets in our tests, so it is as sure as the calculated order and structure."}, "notes": ["In the calculated order, spins are opposed in all of the V–V pairs at 3.46 Å and in none at 4.79 Å. The real crystal's pattern can be another.", "The remaining notes are on the crystal's structure and ground state.", "r²SCAN can give a metal moments that are too large, or that the real one lacks, and can choose the wrong order."], "structure": {"cell": {"a": 6.778, "c": 3.457}, "sites": [["Ti", "4g", 0.1736, 0.6736, 0], ["V", "2b", 0, 0, 0.5], ["Ga", "4h", 0.3713, 0.8713, 0.5]], "relaxed_in": "r²SCAN", "starting_structure": "a calculated one from the Alexandria database"}, "values": {"is_altermagnet": false, "largest_spin_moment_within_a_sphere_μB": 2.01, "best_other_order_less_best_altermagnet_meV_per_magnetic_atom": -154}, "ground_state": {"method": "r²SCAN", "program": "dft", "energy_above_hull_meV_per_atom": 31, "magnetic_order": "antiferromagnetic"}, "notes_on_the_results": {"notes": ["It isn't an altermagnet, since a translation takes one spin's atoms to the other's, which makes the two spins' bands the same at every k-point. Of the orders that were searched, the best altermagnet lies 154 meV per V higher. That compares the best order of each sort on the structure and k-points of the search's rougher runs, and so leaves out what each gains by relaxing."]}}